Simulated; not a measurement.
{"formula": "InGaP2", "space_group": "R3m", "property": "point defect", "of": {"defect": "P on In's site"}, "method": {"name": "DD-RSH-CAM supercell at one k-point, with the atoms held where r²SCAN left them after a search in PBEsol, and corrected for its size", "program": "VASP 6.6.1, with our DFT code for the band gap and the permittivities, and pydefect 0.10.1 for the correction", "known_error": "This sort of defect wasn't checked systematically, but donors' levels deeper than 0.1 eV were 0.4 eV from measured ones on average, and anion vacancies' 0.2 eV."}, "notes": ["Charges from +2 to 0 were calculated, in a supercell of 48 atoms whose images lie 10.6 Å apart. There, at one mean-value k-point, away from Γ, VASP relaxed eleven defect structures with PBEsol, and then, with r²SCAN, the best at each charge that the defect held. A relaxation stops, often at its first step in the second functional, once it is predicted to gain under 4 meV more in the first or 8 meV in the second, and that gain is counted. One that runs out of steps may have up to 50 meV left. The size correction (after Kumagai and Oba) uses a static permittivity of 12.2 to 12.4 by axis.", "Only the nearest neighbours are listed, so longer bonds may be left out."], "caution": "Some of these results are doubtful; see the notes after them.", "structure": {"cell": {"a": 4.014, "c": 19.761}, "sites": [["In", "3a", 0, 0, 0], ["Ga", "3a", 0, 0, 0.4997], ["P", "3a", 0, 0, 0.1293], ["P", "3a", 0, 0, 0.6187]], "relaxed_in": "r²SCAN", "starting_structure": "a calculated one from the Materials Project"}, "values": {"host_band_gap_eV": 1.56, "stable_charges": [2, 1, 0], "further_charges_may_be_stable": true, "transition_levels": [{"charges": "+2/+1", "above_valence_band_eV": 0.79, "below_conduction_band_eV": 0.77}, {"charges": "+1/0", "above_valence_band_eV": 1.04, "below_conduction_band_eV": 0.53}]}, "ground_state": {"method": "r²SCAN", "program": "our DFT code", "energy_above_hull_meV_per_atom": 42, "magnetic_order": "none"}, "notes_on_the_results": {"notes": ["VASP then ran DD-RSH-CAM on three of the defect's structures and on the perfect cell, with the atoms held. Those are the states that were stable in r²SCAN or might become so, and the hybrid hasn't tested any other charge. The valence-band top is the perfect cell's highest level, moved by r²SCAN's step from its k-point to the true top, and the gap of 1.6 eV is DD-RSH-CAM's by our DFT code. DD-RSH-CAM's share of exact exchange falls from 100% at short range to 10% at long range, which is the inverse of the crystal's electronic permittivity, and is half way between at 0.4 Å.", "As the Fermi level rises through the gap, the defect's charge goes from +2 to +1, then 0. (+2/+1) lies 0.79 eV above the valence-band top and 0.77 eV below the conduction-band bottom. (+1/0) lies 1.04 eV above the valence-band top and 0.53 eV below the conduction-band bottom. No negative state was found to be stable in the gap.", "Counting from the valence-band top, the study from r²SCAN's energies, in HSE06's gap of 1.5 eV, has (+2/+1) at 0.61 eV; (+1/0) at 0.98 eV. That puts (+2/+1) 0.87 eV and (+1/0) 0.50 eV below HSE06's conduction-band bottom.", "At a charge of +2, it has 4 P at 2.21 to 2.31 Å, where In had 4 P at 2.50 to 2.55 Å. At a charge of +1, with one unpaired electron and 74% of the atoms' spin on two P, it has 3 P at 2.22 Å, where In had 4 P at 2.50 to 2.55 Å (of which 1 P is now 2.76 Å away). At a charge of 0, it has 3 P at 2.19 to 2.22 Å, where In had 4 P at 2.50 to 2.55 Å (of which 1 P is now 3.00 Å away), and lies 0.3 Å off the site.", "No run was made at a negative charge, since the search stops where PBEsol shows no level of the defect's own for more electrons, so such a state isn't ruled out.", "The remaining notes are on the crystal's structure and ground state.", "Another structure of this formula, one from Alexandria in space group I-42d, lies 30 meV per atom below the crystal.", "At its size, the gap in r²SCAN is typically 20 to 40% too narrow, by our tests, and can be under half the real one."]}, "run_times": {"this_property": ["Our DFT code, r²SCAN DFPT permittivity and Born charges with their ground state (4 atoms, 256 k-points, 864-point k-mesh for the density and further k-points of its own for the field's response): 76 s on 4 vCPUs (Intel Xeon 6975P-C).", "Our DFT code, RPA@r²SCAN dielectric matrix at one q-point with its ground state (4 atoms, 4 k-points, 825 empty bands, 150 eV screening cutoff): 4 s on 4 vCPUs (AMD EPYC).", "Our DFT code, DD-RSH-CAM single point (4 atoms, 196 k-points): 13 s on 16 vCPUs (AMD EPYC).", "Our DFT code, DD-RSH-CAM's screened stand-in single point with band energies (4 atoms, 196 k-points, bands at 1 k-point): 40 s on 16 vCPUs (Intel Xeon).", "Our DFT code, r²SCAN single point (4 atoms, 108 k-points): 6 s on 4 vCPUs (AMD EPYC).", "Our DFT code, HSE06 single point with band energies (4 atoms, 196 k-points, bands at 1 k-point): 26 s on 16 vCPUs (AMD EPYC).", "Our DFT code, r²SCAN single point with band energies (4 atoms, 196 k-points, bands at 4 k-points): 5 s on 4 vCPUs (AMD EPYC).", "Our DFT code, r²SCAN DFPT Γ-point phonons, permittivity and Born charges with their ground state (4 atoms, 256 k-points, 864-point k-mesh for the density and further k-points of its own for the field's response): 25 s on 16 vCPUs (AMD EPYC).", "pydefect, finite-size charge corrections, 10 runs: 2 to 3 s each on 4 vCPUs, summing to 21 s.", "Its runs, timed or not, include those on the perfect crystal, and the semilocal search for the defect's structures."]}}